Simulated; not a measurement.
{"step": "Cu(P(CH3)3)* → Cu* + P(CH3)3*", "face": "θ-CuAl₂(001)", "about": "Part of a network of reactions for the thermal atomic layer deposition of CuAl2 on itself. The slab was cut from the crystal at rev-vdW-DF2's lattice (a = 6.044, c = 4.870 Å), and is 7.1 Å thick, with its lowest 55% of atoms held and Al outermost. In rev-vdW-DF2 it had the lowest surface energy of 29 endings of 9 low-index faces that aren't polar, each in its smallest cell, at chemical potentials midway between those of the film's equilibria with its two neighbouring solids. In rev-vdW-DF2's tests of this slab with Cl, CO and an adatom, a finer k-mesh than the energies' moved an energy of adsorption by up to 0.07 eV (5.8%), a wider cell (where the site was the same) by 0.02 eV (1.8%), and more held layers by 0.10 eV (8.0%), where the percentages are of those energies' mean size. The film is taken to be this form of the crystal, though it may grow in another, or be amorphous.", "method": "Plane-wave PAW DFT in our DFT code. rev-vdW-DF2 made the structures and vibrations, from starts that learned potentials proposed, and r²SCAN+rVV10, optB88-vdW and RPBE are single points on those structures. optB88-vdW is close kin to rev-vdW-DF2, so their agreement shows little, and RPBE has no dispersion, so it binds large fragments too weakly. A star marks what is adsorbed. Each fragment is alone in its cell on a clean face, where a film that grows is crowded and rough. Energies are electronic, with no zero-point energy unless they say so. The slab is Al64Cu24, with its lowest 48 atoms held, in a cell of 1.46 nm² by 25 Å, with a dipole correction. Its k-mesh is 3×3 for structures and 3×3 for energies, which are extrapolated from a Gaussian smearing of 0.2 eV. Each energy had a search for lower electronic states. rev-vdW-DF2's also tested for a magnet, and the other methods have spin only where it found one. Wavenumbers are with the slab held still, so by the reduced mass the stretch of a bond to one of its atoms is too low, by up to about half where that atom is much the lighter. Reactants and products are each at their lowest found, and apart, from runs that aren't among those timed here. Atoms count as bonded within 1.22 times the sum of their covalent radii plus 0.1 Å, and hollows of different stacking aren't told apart.", "search": "The learned potential PET-MAD began 18 scans and 40 guesses with the bonds half made, and refined the lowest, which it also tried at 24 other places. Another learned potential climbed from 32 copies of the lowest tops. DFT tried 5 of the lowest paths, and a lower one may exist. Moves between sites and conformers are taken to be faster than the step. One calculator jumped between all these structures, which is the likely cause of any warning on its trajectory's energy.", "known_errors": ["Against 15 barriers of small molecules on Ru, Rh, Ir and NiAl, derived from measurements (three are those of functionals that match molecular beams, one of them RPBE), the mean absolute error was 0.41 eV (46% of the mean size) in rev-vdW-DF2, 0.50 (55%) in r²SCAN+rVV10, 0.35 (39%) in optB88-vdW and 0.16 (18%) in RPBE. On average rev-vdW-DF2 put the 7 from the gas 0.56 eV (77%) too low, the 5 splittings on the surface 0.29 eV (31%) too low and the 3 recombinations 0.28 eV (22%) too high. In rev-vdW-DF2, 29 differences between them of over 0.2 eV (0.87 on average) were 58% off, and 86% had the right sign. So rev-vdW-DF2 missed our pass mark (0.2 eV and 25%, with differences under 50% off and 85% right in sign). RPBE met it. Trends between faces are barely tested. No measured case had a halogen, a precursor or a large ligand, or was on Mo or a silicide.", "In all 26 whole reactions that were checked against tabulated enthalpies (of metal halides, carbonyls and RuO₄), all four methods put the way from the gaseous precursor to the film too far uphill, by a mean 1.6 to 1.9 eV a molecule (47% to 57% of the mean size). Their spread doesn't show this error, and how it's shared among the steps is unknown.", "A random 162 steps were searched again on PET-MAD alone, about three times as hard and from another seed. In rev-vdW-DF2 its top was over 0.1 eV lower (about 14% of a typical barrier) in 24, and that much higher in 11. Only 10 of the lower ones were converged saddles that lead to the products, and those were at most 0.5 eV lower.", "As a test of the program alone, VASP made r²SCAN+rVV10 single points on the same structures for 1099 steps of smaller fragments without spin. Its barriers differed from our DFT code's by a mean 0.004 eV (0.6% of their mean size), and by at most 0.03."], "outcome": "The top is a saddle that was converged on DFT's forces, with a negative curvature along its mode. DFT relaxations from its two sides gave the structures before and after it. Those could stop at 0.05 eV/Å, so either may be a shelf and no true minimum.", "top_above_the_reactants_eV": {"rev-vdW-DF2": 0.77, "r²SCAN+rVV10": 0.94, "optB88-vdW": 0.74, "RPBE": 0.92, "range": "0.20 eV, 24% of their mean size (0.20 eV without RPBE)"}, "reaction_energy_eV": {"rev-vdW-DF2": 0.51, "r²SCAN+rVV10": 0.49, "optB88-vdW": 0.45, "RPBE": 0.7, "range": "0.25 eV, 47% of their mean size (0.06 eV without RPBE)", "signs": "agree"}, "rates": {"about": "By transition-state theory, at kT/h over the highest in free energy of the top and the two sides, with no tunnelling, diffusion or count of equivalent paths. Where two fragments meet, a constant is per site, and is to be multiplied by both coverages. The adsorbate's atoms vibrate harmonically on a rigid slab, with imaginary modes and those under 50 cm⁻¹ raised to that, which understates the entropy of what is loosely bound.", "°C": [200, 300, 400], "forward": {"rev-vdW-DF2_zero_point_change_to_the_top_eV": -0.03, "rev-vdW-DF2_prefactor_over_the_top_at_300_°C_per_s": "3.3e+12", "log10_rate_constant_per_s": {"rev-vdW-DF2": [4.7, 6.1, 7.0], "r²SCAN+rVV10": [2.9, 4.6, 5.8], "optB88-vdW": [5.0, 6.3, 7.3], "RPBE": [3.0, 4.7, 5.9], "range": [2.1, 1.7, 1.5], "range_without_RPBE": [2.1, 1.7, 1.5]}}, "backward": {"rev-vdW-DF2_zero_point_change_to_the_top_eV": -0.02, "rev-vdW-DF2_prefactor_over_the_top_at_300_°C_per_s": "2.8e+12", "log10_rate_constant_per_s": {"rev-vdW-DF2": [9.9, 10.4, 10.7], "r²SCAN+rVV10": [7.8, 8.7, 9.2], "optB88-vdW": [9.5, 10.1, 10.4], "RPBE": [10.2, 10.6, 10.9], "range": [2.4, 1.9, 1.7], "range_without_RPBE": [2.1, 1.7, 1.5]}}}, "in_rev-vdW-DF2": {"apart": {"Cu(P(CH3)3)*": "Cu to 4 Al and 1 Cu", "Cu*": "Cu to 4 Al and 2 Cu", "P(CH3)3*": "P to 1 Al"}, "along_the_path": {"before": {"eV_against_the_top_on_the_structures_mesh": -0.76, "parting_Cu1–P6_Å": 2.19, "bonded": "Cu to 4 Al and 1 Cu"}, "top": {"eV_against_the_top_on_the_structures_mesh": 0.0, "parting_Cu1–P6_Å": 2.78, "bonded": "Cu to 4 Al and 1 Cu; P to 1 Al"}, "after": {"eV_against_the_top_on_the_structures_mesh": -0.03, "parting_Cu1–P6_Å": 3.26, "bonded": "Cu to 4 Al and 1 Cu; P to 1 Al"}}, "at_the_top": {"bonds_to_the_slab_Å": {"Cu1–Cu(s)": [2.4], "Cu1–Al(s)": [2.45, 2.5, 2.53, 2.58], "P6–Al(s)": [2.58]}, "own_bonds_Å": {"Cu1–P6": 2.78, "C2–P6": 1.84, "P6–C7": 1.83, "P6–C11": 1.84}, "bader_charge_e": -1.0, "bader_charges_e": {"Cu1": -0.93, "C2": -0.51, "P6": 1.23, "C7": -0.53, "C11": -0.52}, "work_function_eV": {"clean": 4.06, "with_it": 3.4}, "d_band_centre_of_the_bonded_atoms_when_clean_eV": -3.8, "largest_move_of_a_slab_atom_Å": 0.31, "wavenumbers_cm-1": "41i 38 39 96 117 123 129 144 169 171 193 209 235 255 301 628 686 709 771 810 820 923 927 929 1255 1260 1280 1384 1394 1397 1398 1402 1417 2928 2931 2934 3013 3017 3018 3020 3030 3032", "structure_Å": "Cu1 0.00 0.00 1.32; C2 -2.55 -3.26 3.22; H3 -3.52 -3.07 2.74; H4 -2.69 -3.34 4.31; H5 -2.16 -4.21 2.83; P6 -1.39 -1.89 2.82; C7 0.08 -2.38 3.81; H8 -0.22 -2.66 4.83; H9 0.79 -1.54 3.84; H10 0.58 -3.22 3.31; C11 -2.14 -0.52 3.79; H12 -2.37 -0.87 4.81; H13 -1.46 0.34 3.83; H14 -3.07 -0.20 3.29; Cu(s) -0.08 -0.15 -1.07; Al(s) 0.97 1.95 0.21; Al(s) 1.93 -1.16 0.23; Al(s) -2.05 0.97 0.19; Al(s) -1.08 -2.09 0.26"}}, "doubts": ["Some of these results are doubtful; see the notes after them."], "notes_on_the_results": {"doubts": ["Cu* moves distant atoms of the slab by up to 0.63 Å, so its energy may include a change of the face itself."]}, "run_times": ["a search for a fragment's poses with the learned potential PET-MAD (102 atoms): 933 s on 16 vCPUs (AMD EPYC).", "a search for a step's saddles with the learned potential PET-MAD (102 atoms): 974 s on 16 vCPUs (AMD EPYC).", "rev-vdW-DF2 search for a saddle and its ends in our DFT code, with the learned potential PET-MAD choosing the steps, 2 runs (102 atoms): 579 to 1,242 s each on 32 vCPUs (AMD EPYC).", "rev-vdW-DF2 relaxation of a slab in our DFT code (88 atoms): 45 s on 16 vCPUs (AMD EPYC).", "rev-vdW-DF2 single point on a slab in our DFT code, with a search for lower electronic states, 3 runs (88 to 102 atoms): 29 to 359 s each on 16 vCPUs (AMD EPYC).", "r²SCAN+rVV10 single point on a slab in our DFT code, with a search for lower electronic states, 2 runs (88 to 102 atoms): 112 to 228 s each on 16 vCPUs (AMD EPYC).", "optB88-vdW single point on a slab in our DFT code, with a search for lower electronic states, 2 runs (88 to 102 atoms): 32 to 70 s each on 16 vCPUs (AMD EPYC).", "RPBE single point on a slab in our DFT code, with a search for lower electronic states, 2 runs (88 to 102 atoms): 34 to 58 s each on 16 vCPUs (AMD EPYC).", "searches for saddles and their ends with a learned potential, and not DFT (102 atoms): 22 s on one shared H100.", "rev-vdW-DF2 force constants of an adsorbate by finite differences in our DFT code, 3 runs (102 atoms): 941 to 1,079 s each on 16 vCPUs (AMD EPYC)."]}